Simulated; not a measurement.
{"formula": "BaPtGa3", "space_group": "I4mm", "property": "surface energy and work function", "of": {"face": "(0 0 1)", "terminations": ["half a plane of Ba, with Ga at 1.13 Å beneath it as cut", "half a plane of Ba, with Pt at 1.44 Å beneath it as cut"]}, "method": {"name": "r²SCAN on a slab", "program": "dft", "known_error": "In our r²SCAN tests, work functions were 0.2 eV too low on average and up to 0.7 (37 faces of 16 crystals), and five elements' mean surface energies within 21% of measurement; compounds' are untested."}, "notes": ["The surface stress is rough: in our test on one face of a metal, it went from 0.8 to 1.9 N/m with the mesh and the thickness.", "The cut leaves half of one plane on each side, and a face that ends in a whole plane can have very different values.", "The cut breaks 29.3 Ba–Ga (3.39 to 3.51 Å), 9.8 Ba–Pt (3.51 Å) and 4.9 Pt–Ga (2.57 Å) bonds per nm², for the two new faces together.", "The slab's two sides differ, so its energy and stress are their means, and any pair of numbers is in the order of the terminations.", "The slab is bare and stoichiometric. A learned potential (PET-OMat) chose its cut and starting positions, from which r²SCAN relaxed it, with its middle held. A reconstruction may have been missed, and no other thickness was tried.", "The values leave out spin–orbit coupling."], "values": {"mean_surface_energy_J_per_m2": 0.97, "work_function_eV": [1.94, 1.91], "mean_tensile_surface_stress_averaged_over_directions_N_per_m": 0.7, "outer_atoms_move_out_from_slab_middle_A": [{"Ba": -0.13}, {"Ba": -0.23}]}, "structure": {"cell": {"a": 4.522, "c": 10.679}, "sites": [["Ba", "2a", 0, 0, 0], ["Pt", "2a", 0, 0, 0.365], ["Ga", "2a", 0, 0, 0.606], ["Ga", "4b", 0, 0.5, 0.2512]], "relaxed_in": "r²SCAN", "starting_structure": "a calculated one from the Alexandria database", "slab": {"atoms": 30, "thickness_A": 16.0, "surface_cell": {"a": 6.39, "b": 6.39, "gamma": 90.0}}}, "ground_state": {"method": "r²SCAN", "program": "dft", "energy_above_hull_meV_per_atom": 8, "magnetic_order": "none"}, "run_times": {"this_property": ["The learned potential PET-OMat, first guess at the structure, which DFT may not use (5 atoms): 9 s on 4 vCPUs (AMD EPYC).", "The learned potential PET-OMat, screening and relaxations of candidate slabs, 3 runs (at most 112 atoms): from 26 s (1 face) to 2.6 min (12 faces) on 16 vCPUs, summing to 3.8 min.", "r²SCAN relaxation in a fixed cell, 4 runs (cell with vacuum, 5 steps): from 38 s (30 atoms, 36 k-points) to 4.2 min (40 atoms, 30 k-points) on 16 vCPUs, summing to 6.5 min.", "r²SCAN single point, 6 runs: from 22 s (10 atoms, 1,053 k-points) to 5.5 min (40 atoms, 63 k-points, cell with vacuum) on 16 vCPUs, summing to 11 min.", "r²SCAN single point, 2 runs (5 atoms): 36 s (2,304 k-points) and 3.0 min (1,944 k-points) on 4 vCPUs.", "Together these used 5.8 vCPU-hours.", "These runs were for 4 cuts of its faces together."]}}